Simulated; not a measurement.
{"material": "amorphous C₆₇B₂₈Si₅ at 2.778 g/cm³", "nominal_atomic_percent": {"B": 28.0, "C": 67.0, "Si": 5.0}, "how_its_cells_were_made": "Learned potentials (NEPs) cooled 6 melts of about 100 atoms (starting temperature 4200 to 4600 K) at 9.3 to 39 K/ps, at the stated density. Of several coolings of each, the amorphous one of lowest energy was annealed by the learned potential PET-MAD. The amorphous ones were 5 from NEP89. VASP, in r²SCAN+rVV10 without spin, then relaxed each glass's atoms at 0 K. Springs hindered gas molecules from forming while it was hot. The density is an input. So fast a quench leaves far more dangling bonds than a real film has, and the composition may really crystallise or unmix.", "remarks": ["Some of these results are doubtful; see the notes after them."], "cell": "Number 2 of 5. One cell's values scatter about the glass's.", "atoms_in_the_cell": {"B": 28, "C": 67, "Si": 5}, "structure": {"method": "A learned potential's quench, last relaxed in r²SCAN+rVV10 by our DFT code.", "cubic_cell_side_angstrom": 9.069, "positions_angstrom": {"B": [[2.37, 1.66, 2.7], [5.69, 0.43, 4.51], [8.76, 8.59, 8.16], [3.01, 7.08, 3.28], [8.96, 6.95, 0.67], [1.06, 5.54, 6.37], [1.4, 4.12, 5.5], [7.93, 6.59, 7.13], [0.9, 8.86, 4.11], [4.03, 2.77, 3.12], [4.21, 6.05, 7.78], [8.43, 2.9, 2.86], [5.65, 8.4, 8.32], [5.98, 5.32, 5.99], [4.22, 6.01, 4.89], [4.4, 1.93, 6.93], [1.83, 7.55, 8.34], [1.23, 4.85, 3.93], [5.91, 3.5, 3.4], [6.05, 2.77, 5.26], [7.64, 8.25, 5.59], [1.6, 0.38, 0.77], [6.56, 1.64, 0.87], [0.99, 7.82, 6.33], [4.35, 6.97, 1.38], [1.33, 1.05, 5.83], [5.49, 7.33, 4.31], [5.55, 5.44, 1.73]], "C": [[3.97, 5.51, 1.14], [6.68, 1.04, 2.23], [3.87, 8.36, 6.72], [2.73, 1.5, 0.93], [0.03, 3.03, 7.49], [3.74, 1.23, 3.23], [5.4, 7.94, 6.81], [6.09, 4.44, 0.5], [3.87, 4.86, 8.79], [4.59, 0.33, 8.74], [3.36, 8.61, 5.29], [4.6, 3.18, 4.56], [8.38, 5.53, 0.9], [1.82, 6.7, 7.0], [2.89, 5.01, 1.99], [4.06, 0.78, 4.65], [0.08, 4.35, 2.96], [5.87, 7.06, 1.48], [8.56, 7.96, 6.77], [3.86, 7.42, 4.51], [6.21, 7.77, 2.8], [0.44, 0.91, 1.71], [5.61, 6.34, 7.18], [6.11, 8.3, 5.51], [6.82, 6.31, 8.21], [5.26, 2.7, 8.05], [6.85, 2.32, 3.04], [0.12, 3.19, 5.99], [6.66, 3.87, 6.27], [1.16, 9.02, 8.37], [5.69, 0.08, 2.8], [5.28, 1.66, 0.13], [6.59, 7.51, 0.12], [8.57, 5.43, 6.41], [4.13, 1.0, 0.9], [5.04, 3.99, 8.77], [0.5, 4.65, 1.46], [3.83, 0.63, 7.5], [7.85, 2.24, 0.34], [2.33, 2.8, 1.32], [3.11, 3.57, 2.19], [1.44, 6.94, 0.89], [7.75, 7.68, 3.13], [2.12, 5.84, 3.07], [4.29, 0.26, 2.24], [2.19, 8.09, 1.31], [1.17, 3.19, 8.3], [1.63, 5.63, 1.59], [3.41, 8.02, 2.06], [6.12, 5.0, 3.25], [1.04, 1.04, 3.09], [8.09, 4.21, 6.04], [8.12, 1.06, 4.56], [0.18, 1.86, 5.3], [7.85, 2.68, 8.08], [3.18, 7.15, 7.42], [0.99, 3.28, 0.78], [5.75, 5.76, 4.53], [0.07, 1.87, 3.82], [6.62, 2.99, 7.46], [7.95, 8.11, 0.29], [6.78, 1.66, 4.47], [1.82, 8.7, 5.31], [8.97, 2.3, 1.24], [7.18, 5.21, 0.1], [4.38, 1.98, 5.42], [8.39, 8.57, 4.3]], "Si": [[3.39, 4.28, 5.39], [8.07, 8.96, 1.86], [2.49, 4.3, 7.53], [2.06, 1.32, 7.62], [7.85, 5.74, 2.83]]}}, "density": {"method": "It's an input.", "g_per_cm3": 2.78}, "pressure": {"method": "The static pressure at that density, in r²SCAN+rVV10 by our DFT code.", "known_error": "It was within 1.5 GPa of VASP's in 19 films. It depends on the quench, and isn't a prediction of a deposited film's stress.", "gpa": 9.7}, "thermal_conductivity": {"method": "Calculated by the harmonic theory of Allen and Feldman, in r²SCAN+rVV10 without spin, by our plane-wave PAW DFT code. That relaxed the cell's atoms again at its volume, to 0.003 eV/Å, and found its force constants by perturbation theory, at 500 eV and the k-point (¼, ¼, ¼). They were interpolated to 4×4×4 wavevectors. The long-ranged forces of the Born charges are left out in this cell, where the filled and empty levels at that k-point, which may be a defect's, lie within 0.5 eV, and the levels there are smeared by 0.05 eV. A mode's diffusivity sums its couplings to the others by the heat flux, and we gave that sum's delta function a Gaussian's standard deviation of 2.5 meV, which is four spacings of the lower half of the modes. The modes have Bose–Einstein statistics, and the structure is frozen at every temperature. Anharmonicity, the long free paths of sound waves, any electrons' heat and a film's interfaces are left out.", "known_error": "It failed its check, and can read far too low. For 17 films of silicon nitride, silicon and carbon at room temperature, it gave a median 0.7 of the measured value, and 0.4 to 1.0 for eight in ten. It told them apart no better than one constant does. Hydrogenated silicon came out at a third of the measured value, and a bulk diamond-like carbon at under a tenth. Three carbon films read 0.8 to 1.5 at room temperature, and 0.4 to 0.9 at 100 K.", "cautions": ["Some of these results are doubtful; see the notes after them."], "at_300_k_w_per_m_k": 1.77, "along_x_y_and_z_at_300_k_w_per_m_k": [2.02, 1.65, 1.66], "by_temperature_w_per_m_k": {"100 K": 0.44, "150 K": 0.819, "200 K": 1.19, "250 K": 1.51, "300 K": 1.77, "400 K": 2.16, "500 K": 2.4, "600 K": 2.56}, "notes_on_the_results": {"cautions": ["In this cell, halving or doubling the Gaussian changes the value at 100 K by 30%."]}}, "notes_on_the_results": {"remarks": ["1 of the 6 melts ended with crystallites or stacked layers, and is left out."]}, "run_times": ["r²SCAN+rVV10 relaxation, perturbation theory and Allen–Feldman sums in our DFT code (100 atoms): 265 s on 16 vCPUs (AMD EPYC)."]}